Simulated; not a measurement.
{"material": "amorphous Co₄₂Fe₂₇Ta₁₈Ni₁₃", "nominal_atomic_percent": {"Co": 42.0, "Fe": 27.0, "Ni": 13.0, "Ta": 18.0}, "how_its_cells_were_made": "The learned potential PET-OMat-S 1.0 cooled 4 melts of about 100 atoms (starting temperature 1900 to 2000 K) at 15 to 47 K/ps, with its pressure corrected to DFT's, to 45% of their starting temperature, and then to 300 K in a few ps. VASP, in r²SCAN at one k-point, with collinear spin from a ferromagnetic start, then relaxed each glass's atoms and volume at 0 K. So fast a quench leaves more disorder than a real glass has, and the composition may really crystallise or unmix.", "cell": "Number 4 of 4. One cell's values scatter about the glass's.", "atoms_in_the_cell": {"Co": 42, "Fe": 27, "Ni": 13, "Ta": 18}, "structure": {"method": "A learned potential's quench, relaxed in r²SCAN by VASP.", "cubic_cell_side_angstrom": 10.743, "positions_angstrom": {"Co": [[9.93, 6.64, 7.37], [6.87, 5.12, 8.35], [3.71, 2.78, 3.4], [5.93, 7.43, 9.1], [0.8, 1.67, 6.37], [1.3, 10.06, 5.6], [1.53, 1.73, 3.75], [9.01, 6.56, 3.85], [7.08, 3.5, 6.22], [3.52, 9.3, 6.61], [1.06, 9.57, 3.34], [8.38, 7.06, 9.12], [4.98, 5.08, 9.82], [7.73, 7.68, 2.27], [3.33, 9.38, 4.25], [0.42, 8.82, 0.9], [0.1, 5.58, 5.13], [5.66, 1.0, 2.81], [0.07, 3.21, 4.62], [10.65, 0.09, 9.98], [2.66, 8.83, 1.68], [7.27, 1.5, 4.47], [10.12, 3.92, 6.78], [9.05, 4.17, 0.75], [6.35, 8.57, 0.66], [2.19, 2.42, 1.37], [10.31, 1.98, 8.38], [4.5, 5.06, 3.7], [0.52, 7.23, 3.08], [5.34, 3.02, 8.37], [8.74, 0.97, 2.36], [10.3, 5.06, 2.63], [7.04, 6.13, 0.1], [6.81, 7.09, 6.91], [1.59, 6.61, 1.06], [6.86, 0.51, 0.76], [4.57, 0.59, 7.44], [5.47, 5.2, 6.43], [7.75, 5.22, 2.33], [9.01, 1.84, 6.3], [6.68, 1.19, 6.81], [7.9, 2.71, 8.29]], "Fe": [[8.02, 10.33, 5.69], [4.42, 9.46, 9.2], [2.03, 3.56, 5.82], [2.21, 10.46, 0.03], [1.35, 1.9, 10.0], [6.92, 3.6, 10.31], [5.37, 10.58, 4.91], [3.27, 6.96, 2.94], [10.49, 2.68, 2.26], [5.06, 9.09, 2.64], [3.0, 0.91, 5.48], [1.14, 3.83, 8.41], [7.32, 10.04, 3.05], [5.64, 6.8, 2.49], [6.73, 5.73, 4.4], [5.64, 4.69, 1.49], [1.4, 5.8, 7.18], [7.33, 8.22, 4.79], [6.25, 1.03, 9.31], [6.02, 3.36, 3.63], [5.89, 9.32, 7.07], [10.24, 10.5, 7.07], [3.24, 5.51, 5.5], [9.55, 8.96, 2.95], [8.26, 8.79, 7.45], [0.32, 0.42, 1.63], [3.2, 3.44, 9.85]], "Ni": [[8.5, 0.33, 8.49], [1.32, 8.28, 7.44], [3.34, 4.76, 1.2], [2.18, 8.24, 9.81], [0.41, 6.37, 9.47], [3.78, 1.13, 9.64], [7.39, 2.74, 1.84], [2.87, 2.24, 7.71], [2.6, 5.73, 9.68], [7.0, 9.53, 9.41], [8.4, 5.55, 6.07], [4.66, 10.38, 0.61], [3.51, 4.56, 7.72]], "Ta": [[0.77, 4.31, 0.33], [4.67, 2.82, 5.83], [10.33, 8.67, 9.11], [3.79, 7.1, 7.85], [9.01, 1.87, 10.62], [1.86, 4.6, 3.22], [9.94, 8.31, 5.48], [4.84, 2.37, 0.84], [3.24, 0.4, 2.58], [10.09, 0.57, 4.34], [4.2, 7.21, 0.31], [8.73, 9.67, 0.56], [1.92, 7.54, 5.15], [9.27, 4.65, 9.14], [4.87, 7.58, 5.08], [8.59, 3.67, 4.16], [1.97, 10.66, 8.1], [9.63, 6.73, 0.85]]}}, "density": {"method": "The volume that VASP's r²SCAN gave after the learned potential's quench.", "known_error": "Against 31 measured amorphous metals it was 3% high on average, and its root-mean-square error in a change was 9%.", "g_per_cm3": 10.7}}